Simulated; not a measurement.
{"reaction": "YCp2(iBu) → YCp2 + iBu", "what": "Loss of iBu from bis(cyclopentadienyl)(isobutyl)yttrium as a radical, in the gas", "ligands": {"Cp": "cyclopentadienyl", "iBu": "isobutyl"}, "about": "Each species is calculated as one uncharged molecule in vacuum, in its lowest form found, whatever its form in a real solid, liquid or vapour. Molecules are chosen to fill series, and some have never been made.", "series": ["Loss of iBu from MCp2(iBu) as a radical, in the gas", "Loss of X from YCp2X as a radical, in the gas", "Loss of iBu from Y(iBu)Z2 as a radical, in the gas"], "method": {"program": "The DFT code, in Gaussian basis sets, with all electrons and scalar relativity (X2C).", "structures": "Shapes, conformers and spins were searched with the learned potential OrbMol-v2. The lowest few of each spin were then relaxed in PBE0-D3(BJ), which also gave the harmonic vibrations. That used x2c-TZVPPall on C and H, and the energies' basis on other atoms.", "energies": "Single points on those structures, each with a search for lower electronic states, in x2c-TZVPPall (quadruple zeta from K on) with added diffuse functions, and with no counterpoise correction. Open shells are unrestricted, and so is a singlet where that lowers it. Each species has the spin that is lowest in ωB97M-V, which is the main method. ωB97M(2) is a double hybrid. Its second-order term can fail badly for a partly filled d shell, above all in the first row.", "CCSD(T)": "On restricted Hartree–Fock orbitals, in x2c-TZVPPall, plus MP2's change on going to x2c-QZVPPall with added diffuse functions. Hf to Hg instead have cc-pwCVTZ-PP and cc-pwCVQZ-PP, with core potentials. The valence is correlated, with any shells just under it, and the rest is frozen. It isn't extrapolated to a complete basis.", "thermal_terms": "An ideal gas at 1 bar, of rigid rotors with PBE0-D3(BJ)'s unscaled harmonic vibrations. The entropy of modes under about 100 cm⁻¹ is damped by Grimme's formula. Only one conformer counts, so entropies and free energies of floppy molecules are rough. All the methods share these terms, and the spin–orbit shift.", "charges_and_bond_orders": "Intrinsic charges and spin populations come from the DFT code's own form of intrinsic atomic orbitals, and bond orders are Wiberg–Mayer indices in similar orbitals.", "spin_orbit_coupling": "Its shift is that of self-consistent two-component PBE0, in a triple-zeta basis with spin–orbit core potentials on heavy atoms. A light degenerate radical has its first-order lowering instead, and a free F, Cl or Br atom has its hydride's shift plus that lowering (an atom's from the DFT code's built-in PBE atom)."}, "check_against_measurements": "This reaction counts as unchecked, as the check had too few cases like it. On 30 measured transition metals' bond enthalpies (nearly all to F, Cl or methyl, and none of them to Zr or Hf), ωB97M-V is off by a mean of 18 kJ/mol (4.8%), and passes the marks that were set beforehand.", "check_of_the_search": "Of 139 random reactions that were searched again, with 2.5 times the effort and other random starts, 0 of 263 species and 2 of 32 saddles came out over 4 kJ/mol lower. The largest fall in a barrier was 41 kJ/mol (13%). The reaction enthalpies moved by a mean of 0.1 kJ/mol (0.04%). That leaves out 1 whose repeat hadn't ended.", "doubts": ["Some of these results are doubtful; see the notes after them."], "products_less_reactants": {"enthalpy_at_298_K_kJ_per_mol": {"ωB97M-V": 296.2, "PBE0-D3(BJ)": 275.4, "r²SCAN-D4": 267.8, "ωB97M(2)": 286.0, "CCSD(T)": 292.0}, "agreement": "The 5 values agree on its sign. They span 28 kJ/mol, or 10% of ωB97M-V's.", "its_parts_kJ_per_mol": {"ωB97M-V electronic energy": 302.8, "spin–orbit shift": 0.0, "PBE0-D3(BJ) zero-point energy": -8.5, "heating to 298 K": 1.9}, "PBE0-D3(BJ)_entropy_at_298_K_J_per_mol_K": 216, "ωB97M-V_Gibbs_energy_at_1_bar_kJ_per_mol": {"298 K": 232, "500 K": 186, "700 K": 142}, "D3(BJ)_dispersion's_part_of_PBE0's_value_kJ_per_mol": 25.8}, "the_broken_bond_in_PBE0-D3(BJ)": {"ligand": "iBu", "distances_Å": {"Y–C": 2.367}, "bond_order": 0.69, "relaxed_force_constant_N_per_m": 139, "ligand's_intrinsic_charge_e": -0.38, "ligand's_Bader_charge_e": -0.62, "electronic_energy_to_part_the_unrelaxed_fragments_kJ_per_mol": 322, "their_relaxation_afterwards_kJ_per_mol": {"the rest": -1, "the ligand": -39}}, "ceilings_on_the_rate": {"method": "A rough ceiling, as no path was searched: the equilibrium constant, times the rate at which the two products would rejoin if every collision of hard spheres 5 Å across did so, and at most kT/h. A barrier to rejoining, a change of spin or the need to line up makes the real rate lower, perhaps by powers of ten. It's the forward rate alone, in the high-pressure limit, so a small molecule at a reactor's pressure can be far slower, and a surface far faster. The rates aren't checked against measurements, and an error of 10 kJ/mol changes one 8-fold at 300 °C. The methods share their entropies, whose error can be tenfold too, and isn't in the spread.", "200 °C": {"log10_of_the_rate_per_s": {"ωB97M-V": -11.5, "PBE0-D3(BJ)": -9.2, "r²SCAN-D4": -8.4, "ωB97M(2)": -10.4, "CCSD(T)": -11.0}, "spread_across_methods_in_powers_of_ten": 3.1, "in_ωB97M-V": {"set_by": "the products' parting", "ΔH_kJ_per_mol": 295, "log10_of_the_prefactor_of_exp(−ΔH/RT)_per_s": 21.0}}, "300 °C": {"log10_of_the_rate_per_s": {"ωB97M-V": -5.8, "PBE0-D3(BJ)": -3.9, "r²SCAN-D4": -3.2, "ωB97M(2)": -4.9, "CCSD(T)": -5.4}, "spread_across_methods_in_powers_of_ten": 2.6, "in_ωB97M-V": {"set_by": "the products' parting", "ΔH_kJ_per_mol": 294, "log10_of_the_prefactor_of_exp(−ΔH/RT)_per_s": 21.0}}, "400 °C": {"log10_of_the_rate_per_s": {"ωB97M-V": -1.8, "PBE0-D3(BJ)": -0.2, "r²SCAN-D4": 0.4, "ωB97M(2)": -1.0, "CCSD(T)": -1.5}, "spread_across_methods_in_powers_of_ten": 2.2, "in_ωB97M-V": {"set_by": "the products' parting", "ΔH_kJ_per_mol": 292, "log10_of_the_prefactor_of_exp(−ΔH/RT)_per_s": 20.9}}}, "species": [{"species": "YCp2(iBu)", "name": "bis(cyclopentadienyl)(isobutyl)yttrium", "formula": "C14H19Y", "spin": "singlet", "starts_relaxed": {"by the learned potential": 40, "by DFT, until clearly higher": 1}, "in_PBE0-D3(BJ)": {"bonds_to_the_centre": [{"ligand": "Cp", "count": 2, "binds": "by 5 of its 5 possible donor atoms", "distances_Å": {"Y–C": [2.626, 2.629, 2.632, 2.632, 2.636]}, "sum_of_those_bonds'_orders": 1.03, "ligand's_intrinsic_charge_e": -0.41}, {"ligand": "iBu", "count": 1, "distances_Å": {"Y–C": 2.367}, "bond_order": 0.69, "relaxed_force_constant_N_per_m": 139, "ligand's_intrinsic_charge_e": -0.38}], "angles_degrees": {"C–Y–Cp": [112], "Cp–Y–Cp": [135]}, "centre's_charge_e": {"intrinsic": 1.2, "Bader": 1.92}, "dipole_moment_D": 0.59, "highest_filled_level_eV": -5.66, "orbital_gap_eV": 4.57, "zero_point_energy_kJ_per_mol": 753.7, "entropy_at_298_K_J_per_mol_K": 523, "strongest_harmonic_infrared_bands_[cm⁻¹,km/mol]": [[790, 362], [1039, 68], [2451, 266], [3039, 76], [3133, 69]], "atoms_Å": "Y 0.000 0.000 0.000; C 0.227 1.831 -1.878; C 1.312 2.054 -1.004; C 0.790 2.497 0.228; C -0.617 2.550 0.116; C -0.963 2.142 -1.189; H 0.299 1.500 -2.904; H 2.355 1.917 -1.243; H 1.367 2.770 1.100; H -1.305 2.868 0.885; H -1.964 2.089 -1.592; C -1.715 -1.931 -0.503; C -2.496 -0.825 -0.106; C -2.233 -0.573 1.256; C -1.295 -1.530 1.701; C -0.976 -2.370 0.615; H -1.701 -2.378 -1.487; H -3.183 -0.274 -0.732; H -2.687 0.200 1.857; H -0.906 -1.617 2.706; H -0.293 -3.205 0.633; C 3.427 0.308 1.630; C 2.267 -0.654 1.416; C 2.332 -1.811 2.405; C 2.099 -1.093 -0.021; H 4.368 -0.220 1.462; H 3.385 1.141 0.928; H 3.439 0.715 2.645; H 1.360 -0.051 1.786; H 3.259 -2.367 2.248; H 2.313 -1.463 3.442; H 1.501 -2.502 2.261; H 2.871 -0.677 -0.668; H 2.096 -2.179 -0.119"}}, {"species": "YCp2", "name": "bis(cyclopentadienyl)yttrium", "formula": "C10H10Y", "spin": "doublet", "⟨S²⟩_in_ωB97M-V": 0.751, "starts_relaxed": {"by the learned potential": 32, "by DFT, until clearly higher": 3}, "in_PBE0-D3(BJ)": {"bonds_to_the_centre": [{"ligand": "Cp", "count": 2, "binds": "by 5 of its 5 possible donor atoms", "distances_Å": {"Y–C": [2.611, 2.612, 2.614, 2.622, 2.627]}, "sum_of_those_bonds'_orders": 1.11, "ligand's_intrinsic_charge_e": -0.4}], "angles_degrees": {"Cp–Y–Cp": [136]}, "centre's_charge_e": {"intrinsic": 0.79, "Bader": 1.38}, "centre's_intrinsic_spin_population": 0.97, "dipole_moment_D": 0.14, "highest_filled_level_eV": -3.43, "orbital_gap_eV": 1.95, "zero_point_energy_kJ_per_mol": 439.0, "entropy_at_298_K_J_per_mol_K": 425, "strongest_harmonic_infrared_bands_[cm⁻¹,km/mol]": [[788, 168], [795, 180], [851, 52], [1038, 49], [3229, 101]], "atoms_Å": "Y 0.000 0.000 0.000; C 0.299 0.209 -2.585; C 0.656 -1.117 -2.268; C 1.850 -1.074 -1.516; C 2.226 0.276 -1.367; C 1.263 1.071 -2.023; H -0.562 0.514 -3.163; H 0.127 -2.008 -2.573; H 2.388 -1.929 -1.133; H 3.102 0.641 -0.851; H 1.276 2.148 -2.100; C -2.515 0.608 -0.362; C -2.476 -0.087 0.864; C -1.775 0.711 1.792; C -1.385 1.902 1.142; C -1.846 1.837 -0.189; H -2.990 0.266 -1.269; H -2.919 -1.052 1.060; H -1.582 0.462 2.825; H -0.852 2.728 1.589; H -1.716 2.599 -0.943"}}, {"species": "iBu", "name": "isobutyl radical", "formula": "C4H9", "smiles": "[CH2]C(C)C", "spin": "doublet", "⟨S²⟩_in_ωB97M-V": 0.753}], "notes_on_the_results": {"doubts": ["The DFT code warned of YCp2 in CCSD(T) (large singles), so that method's value is less sure."]}, "run_times": ["search over shapes, conformers and spins, with the learned potential OrbMol-v2, 3 runs (13 to 34 atoms): 25 to 572 s each on 4 vCPUs (AMD EPYC).", "PBE0-D3(BJ) relaxations and vibrations, in the DFT code (34 atoms): 512 s on 16 vCPUs (AMD EPYC).", "single points in four functionals, with PBE0's charges and bond orders, in the DFT code (34 atoms): 373 s on 16 vCPUs (AMD EPYC).", "PBE0-D3(BJ) relaxations and vibrations, in the DFT code (21 atoms): 814 s on 8 vCPUs (AMD EPYC).", "single points in four functionals, with PBE0's charges and bond orders, in the DFT code (21 atoms): 491 s on 8 vCPUs (AMD EPYC).", "PBE0-D3(BJ) relaxations and vibrations, in the DFT code (13 atoms): 43 s on 4 vCPUs (AMD EPYC).", "single points in four functionals, with PBE0's charges and bond orders, in the DFT code (13 atoms): 35 s on 4 vCPUs (AMD EPYC).", "PBE0 single points without and with spin–orbit coupling, in the DFT code (34 atoms): 38 s on 16 vCPUs (AMD EPYC).", "CCSD(T) in a triple-zeta basis, and MP2 in a quadruple-zeta one, in the DFT code, 2 runs (21 to 34 atoms): 133 to 146 s each on one H200.", "PBE0 single points without and with spin–orbit coupling, in the DFT code (21 atoms): 301 s on 8 vCPUs (AMD EPYC).", "PBE0 single points without and with spin–orbit coupling, in the DFT code (13 atoms): 27 s on 4 vCPUs (AMD EPYC).", "CCSD(T) in a triple-zeta basis, and MP2 in a quadruple-zeta one, in the DFT code (13 atoms): 80 s on 8 vCPUs (AMD EPYC).", "PBE0-D3(BJ) single points of the two unrelaxed fragments, in the DFT code (21 atoms): 35 s on 8 vCPUs (AMD EPYC)."]}